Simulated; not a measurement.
{"formula": "Na3Nd2DySe6", "space_group": "C2/m", "property": "band gap", "method": {"name": "HSE06, without phonons or spin–orbit coupling", "program": "our DFT code", "known_error": "In our tests on six semiconductors with 4f electrons in the core, HSE06's gap was narrower than the measured one, mostly an edge of absorption, by 0.35 eV on average and by up to 0.6."}, "notes": ["Real 4f levels can lie within the gap, and absorb light below it.", "Coordinates of k are in the reciprocal axes of the conventional cell.", "The remaining notes are on the crystal's structure and ground state.", "Nd and Dy are calculated as trivalent, with their 4f electrons held in the core, so those moments and levels are left out. Their PAW files are pslibrary's, regenerated with an added f projector that was set by agreement with VASP."], "structure": {"cell": {"a": 7.274, "b": 12.599, "c": 7.291, "beta": 109.45}, "sites": [["Na", "2a", 0, 0, 0], ["Na", "4g", 0, 0.3321, 0], ["Nd", "4h", 0, 0.1664, 0.5], ["Dy", "2d", 0, 0.5, 0.5], ["Se", "4i", 0.2544, 0, 0.7373], ["Se", "8j", 0.2418, 0.3374, 0.738]], "relaxed_in": "r²SCAN+rVV10", "starting_structure": "a calculated one from the Alexandria database"}, "values": {"band_gap_eV": 2.55, "gap_type": "indirect", "valence_top_at": "Γ", "conduction_bottom_at": "zone-boundary point k = (0, 1, 0)", "least_direct_gap_eV": 2.95, "least_direct_gap_at": "zone-boundary point k = (0.5, 0.5, −0.5)"}, "ground_state": {"method": "r²SCAN+rVV10", "program": "our DFT code", "energy_above_hull_meV_per_atom": 3, "band_gap_eV": 2.1, "magnetic_order_without_4f_moments": "none"}, "run_times": {"this_property": ["Our DFT code, HSE06 single point with band energies (12 atoms, 36 k-points, bands at 4 k-points): 5.1 min on 16 vCPUs (Intel Xeon)."]}}